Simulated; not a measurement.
{"formula": "MnPdS4", "space_group": "Imma", "property": "magnetic ordering temperature, exchange couplings and magnons", "method": {"name": "r²SCAN linear response, with a classical Monte Carlo", "program": "The DFT code and UppASD 6.0.2"}, "notes": ["The spins are turned slightly, with all the electrons free to relax, and the energy is mapped on E = −Σ J e·e over pairs of unit vectors, so a positive J favours parallel spins.", "The magnons are from linear spin-wave theory without anisotropy.", "The Curie–Weiss temperature is much rougher than an ordering temperature, and can have the wrong sign where couplings compete.", "A coupling's neighbours are the number of such pairs that an atom of its first site has, on average.", "With the same couplings, quantum spins S would have mean-field and Curie–Weiss temperatures (S + 1)/S times as large as these classical ones.", "The remaining notes are on the crystal's structure and ground state.", "r²SCAN can choose the wrong magnetic order, or give one to a crystal that really has none."], "caution": "Some of these results are doubtful; see the notes after them.", "structure": {"cell": {"a": 6.765, "b": 7.076, "c": 9.72}, "sites": [["Mn", "4c", 0.25, 0.25, 0.25], ["Pd", "4a", 0, 0, 0], ["S", "8h", 0, 0.0206, 0.2462], ["S", "8i", 0.2374, 0.25, 0.0093]], "relaxed_in": "r²SCAN", "starting_structure": "a calculated one from the Alexandria database"}, "values": {"neel_temperature_K": 101, "mean_field_temperature_K": 154, "curie_weiss_temperature_K": -37, "model_keeps_the_order": true, "magnon_bandwidth_meV": 50, "fastest_magnon_speed_km_per_s": 12, "slowest_magnon_speed_km_per_s": 6.9, "mean_spins_with_what_they_induce_μB": {"Mn": 2.98}, "chief_couplings": [{"pair": "Mn–Mn", "distance_Å": 3.38, "neighbours": 2, "spins": "parallel", "J_meV": 12.2}, {"pair": "Mn–Mn", "distance_Å": 6.01, "neighbours": 4, "spins": "opposed", "J_meV": 0.19}, {"pair": "Mn–Mn", "distance_Å": 6.76, "neighbours": 2, "spins": "parallel", "J_meV": -4.0}, {"pair": "Mn–Mn", "distance_Å": 6.9, "neighbours": 4, "spins": "opposed", "J_meV": -5.4}, {"pair": "Mn–Mn", "distance_Å": 6.9, "neighbours": 4, "spins": "opposed", "J_meV": -0.8}, {"pair": "Mn–Mn", "distance_Å": 7.08, "neighbours": 2, "spins": "parallel", "J_meV": -0.7}]}, "ground_state": {"method": "r²SCAN", "program": "dft", "energy_above_hull_meV_per_atom": 65, "magnetic_order": "antiferromagnetic"}, "notes_on_the_results": {"notes": ["In this calculation it is an insulator, with a gap of 0.26 eV. That is judged on a k-mesh, between whose points so narrow a gap may close.", "All of one atom's couplings add up to: Mn +39.7 meV. In such a sum each counts as positive where it favours this order. The model fades them out between 7 and 14 Å, and each sum is of the faded ones, though the chief couplings are given whole. In the model, parallel spins lie 25 meV per spin above this order, with the structure held.", "In the model this order is stable against every small turn, so no spiral, canting or other order lies lower.", "The response is on a k-mesh of 64 points, with a smearing of 0.05 eV.", "For Cr, Mn, Fe and Ni, r²SCAN's couplings are usually too strong (judging by Alaei et al., arXiv:2504.15764). Classical spins order too low, which partly hides that in the temperature.", "The remaining notes are on the crystal's structure and ground state.", "Calculated moments can open a gap as narrow as this crystal's in one that is really a metal, as r²SCAN's do in TaSe₂, though a real gap may also be wider."]}, "run_times": {"this_property": ["r²SCAN single point (24 atoms, 36 k-points, spin-polarised, light settings): 29 s on 4 vCPUs (AMD EPYC).", "r²SCAN single point with exchange couplings (24 atoms, 64 k-points, spin-polarised): 3.9 min on 16 vCPUs (Intel Xeon).", "UppASD, classical Heisenberg Monte Carlo temperature scan with the model's ground state and spin waves (4 spins and 200 couplings per cell, supercells of some thousands of spins): 93 s on 2 vCPUs (AMD EPYC).", "Together these used 68 vCPU-minutes."]}}